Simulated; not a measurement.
{"formula": "Ca2MnO3", "space_group": "Immm", "property": "magnetic ground state among collinear orders", "method": {"name": "r²SCAN+U (U = 1.7 eV on Mn)", "program": "dft", "known_error": "On oxides and halides with a U in our tests, it told rightly whether a magnet has a net moment or is an antiferromagnet in 158 of 184, missed measured ordered moments by 0.3 μB on average, and gave an order to 10 of 11 that really have none. Its competing phases and elements may have used any of our builds. Put on one zero, their energies agreed within 0.13 meV per atom in nine of ten, but about one magnetic run in fifty ended in another state."}, "notes": ["The moments are spins alone, and a site's is that within a sphere whose radius is about 0.4 of its atom's shortest bond.", "In our tests on oxides of divalent Mn or Ni, the gap in r²SCAN with a U was mostly too narrow, by up to 1.8 eV."], "caution": "Some of these results are doubtful; see the notes after them.", "structure": {"cell": {"a": 3.298, "b": 4.71, "c": 9.873}, "sites": [["Ca", "4i", 0, 0, 0.3349], ["Mn", "2a", 0, 0, 0], ["O", "2d", 0.5, 0, 0.5], ["O", "4j", 0.5, 0, 0.1582]], "relaxed_in": "r²SCAN+U (U = 1.7 eV on Mn)", "starting_structure": "a calculated one from the Alexandria database"}, "values": {"magnetic_order": "antiferromagnetic", "kind_of_order_is_decided_in_this_method": true, "net_moment_μB_per_formula_unit": 0.0, "site_moments_μB": {"Mn": [4.31, -4.31]}, "list_of_orders": [{"order": "the ground state's order (spins opposed in all of the Mn–Mn pairs at 3.30 Å, all at 4.71 Å, half at 5.71 Å and none at 5.76 Å)", "energy_meV_per_magnetic_atom": -13.8}, {"order": "spins opposed in half of the Mn–Mn pairs at 3.30 Å, all at 4.71 Å, half at 5.71 Å and half at 5.76 Å", "energy_meV_per_magnetic_atom": -13.0}, {"order": "spins opposed in none of the Mn–Mn pairs at 3.30 Å, all at 4.71 Å, half at 5.71 Å and all at 5.76 Å", "energy_meV_per_magnetic_atom": -12.1}, {"order": "spins opposed in all of the Mn–Mn pairs at 3.30 Å, none at 4.71 Å, half at 5.71 Å and all at 5.76 Å", "energy_meV_per_magnetic_atom": -1.9}, {"order": "parallel spins", "energy_meV_per_magnetic_atom": 0}]}, "ground_state": {"method": "r²SCAN+U", "program": "dft", "energy_above_hull_meV_per_atom": 21}, "notes_on_the_results": {"notes": ["By their coarse meshes of k-points, the list's energies can be several meV off.", "Spins are opposed in all of the Mn–Mn pairs at 3.30 Å and in all at 4.71 Å. The spins form alternating (110) layers, 2.7 Å apart. The pairs that O bridges at over 140° are Mn–O–Mn at 4.71 Å (180°), all opposed.", "This is the lowest state found from seven collinear starts. The list's distances and energies, per Mn, are from rougher runs with fewer k-points, on the structure relaxed from parallel spins. With the two compared states relaxed and with the full k-points, this state lies 13.9 meV per Mn below parallel spins. The list leaves out further states, from −1.3 up."]}}